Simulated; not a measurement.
{"formula": "Ba2CdS3", "space_group": "Pnma", "property": "spin–orbit splittings at the band edges", "method": {"name": "r²SCAN with spin–orbit coupling", "program": "dft", "known_error": "In our tests on 11 semiconductors with no atom heavier than tellurium, r²SCAN's split-off energies were typically 5% under the measured ones (in Carrier and Wei, arXiv:cond-mat/0403409), while its gaps are usually too narrow, and its spin splittings have had only one test against measurement (Sakano et al., arXiv:1205.3005)."}, "notes": ["The bands, and so the gap, were made self-consistent with spin–orbit coupling, with no atom moved.", "The crystal has an inversion, which with time reversal keeps every level twofold, so no band's spins are split.", "The remaining notes are on the crystal's structure and ground state.", "The gap in r²SCAN+rVV10 is typically 20 to 30% too narrow, by our tests."], "caution": "Some of these results are doubtful; see the notes after them.", "values": {"r²SCAN_gap_without_the_coupling_eV": 2.61, "r²SCAN_gap_with_the_coupling_eV": 2.59, "valence_top_at": "Γ", "conduction_bottom_at": "Γ", "valence_spin_splitting_meV": 0, "valence_spin_splitting_coefficient_α_eV_Å": 0, "conduction_spin_splitting_meV": 0, "conduction_spin_splitting_coefficient_α_eV_Å": 0}, "structure": {"cell": {"a": 8.924, "b": 4.345, "c": 17.258}, "sites": [["Ba", "4c", 0.0785, 0.25, 0.2145], ["Ba", "4c", 0.2361, 0.25, 0.9578], ["Cd", "4c", 0.1215, 0.25, 0.6311], ["S", "4c", 0.0149, 0.25, 0.4038], ["S", "4c", 0.1847, 0.25, 0.775], ["S", "4c", 0.3803, 0.25, 0.5722]], "relaxed_in": "r²SCAN+rVV10", "starting_structure": "a measured one from the Crystallography Open Database"}, "ground_state": {"method": "r²SCAN+rVV10", "program": "dft", "energy_above_hull_meV_per_atom": 0, "magnetic_order": "none"}, "notes_on_the_results": {"notes": ["Without the coupling, the valence edge at Γ has three levels within 203 meV. With it, the second pair of levels there lies 77 meV lower than the first, and the third 240 meV lower. The closest fit to one threefold level has a split-off energy of 109 meV. That doesn't count as a value, since without the coupling another level lies only 104 meV beyond them, and may be among those pairs.", "Without the coupling, the conduction edge isn't a threefold level that lies clear of the other bands, so it gets no split-off energy."]}, "run_times": {"this_property": ["r²SCAN single point (24 atoms, 16 k-points): 19 s on 4 vCPUs (AMD EPYC).", "r²SCAN single point (24 atoms, 72 k-points): 17 s on 16 vCPUs (AMD EPYC).", "r²SCAN single point with band energies (24 atoms, 16 k-points, bands at 32 k-points): 17 s on 16 vCPUs (AMD EPYC).", "r²SCAN single point with band energies (24 atoms, 16 k-points, bands at 4 k-points): 21 s on 4 vCPUs (AMD EPYC).", "r²SCAN+SOC single point with band energies (24 atoms, 16 k-points, with a search for the band edges over many further k-points): 39 s on 16 vCPUs (AMD EPYC).", "Together these used 22 vCPU-minutes."]}}